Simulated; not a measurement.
{"formula": "CoScF5", "space_group": "C2/c", "property": "band gap", "method": {"name": "HSE06, without phonons or spin–orbit coupling", "program": "dft", "known_error": "In our tests on 44 magnetic insulators of 3d metals, HSE06 missed the measured gap, mostly an edge of absorption, by 0.7 eV on average, and was usually too wide."}, "notes": ["Excitations within a partly filled d shell can absorb light far below this gap.", "Coordinates of k are in the reciprocal axes of the conventional cell.", "The remaining notes are on the crystal's structure and ground state.", "r²SCAN+U can choose the wrong magnetic order, or give one to a crystal that really has none."], "structure": {"cell": {"a": 8.688, "b": 6.324, "c": 7.676, "beta": 116.09}, "sites": [["Co", "4e", 0, 0.4715, 0.25], ["Sc", "4a", 0, 0, 0], ["F", "4e", 0, 0.1194, 0.25], ["F", "8f", 0.0312, 0.3037, 0.9512], ["F", "8f", 0.2492, 0.4512, 0.361]], "relaxed_in": "r²SCAN+U (U = 2.3 eV on Co)", "starting_structure": "a calculated one from the Alexandria database"}, "values": {"band_gap_eV": 5.34, "gap_type": "indirect, but nearly direct", "valence_top_at": "zone-boundary point k = (1, 0, 0)", "conduction_bottom_at": "Γ", "least_direct_gap_eV": 5.35, "least_direct_gap_at": "zone-boundary point k = (1, 0, 0)", "sizes_of_the_largest_moments_within_atomic_spheres_μB": {"Co": 2.61}}, "ground_state": {"method": "r²SCAN+U", "program": "dft", "energy_above_hull_meV_per_atom": 82, "band_gap_eV": 4.19, "magnetic_order": "antiferromagnetic"}, "run_times": {"this_property": ["HSE06 single point with band energies (14 atoms, 45 k-points, bands at 5 k-points, spin-polarised): 61 s on 16 vCPUs (AMD EPYC)."]}}